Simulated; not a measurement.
{"formula": "Na5Y4Si4O16F", "space_group": "I-4", "property": "large polarons", "method": {"name": "r²SCAN, by Fröhlich's model and Feynman's solution of it, from the band masses, the Born charges and the vibrations at Γ", "program": "dft", "known_error": "In our tests on six simple semiconductors and halides, the electrons' coupling lay within 20% of the value that follows from measurements in five (listed by Devreese, arXiv:cond-mat/0004497) and was half of it in CuCl (whose measured phonon we took from memory), and holes, edges of d or f bands and compounds of Pb, Bi or Po weren't tested."}, "notes": ["Masses are in electron masses, at the polar phonons' energy from each band edge, and α is the Fröhlich coupling. The model leaves out short-range forces, which can trap a carrier whatever its α.", "Here k is in the reciprocal vectors of the cell that is given.", "The remaining notes are on the crystal's structure and ground state.", "The gap in r²SCAN is typically 20 to 30% too narrow, by our tests."], "caution": "Some of these results are doubtful; see the notes after them.", "structure": {"cell": {"a": 11.556, "c": 5.401}, "sites": [["Na", "2a", 0, 0, 0], ["Na", "8g", 0.0891, 0.3946, 0.489], ["Y", "8g", 0.1154, 0.8177, 0.476], ["Si", "8g", 0.1037, 0.2471, 0.9887], ["O", "8g", 0.0338, 0.2076, 0.741], ["O", "8g", 0.0486, 0.1853, 0.2316], ["O", "8g", 0.1093, 0.3873, 0.0183], ["O", "8g", 0.2036, 0.7638, 0.0667], ["F", "2b", 0, 0, 0.5]], "relaxed_in": "r²SCAN", "starting_structure": "a calculated one from the Materials Project"}, "values": {"electron_frohlich_coupling": 2.89, "electron_polaron_binding_meV": 176, "electron_polaron_mass_m_e": 0.97, "hole_frohlich_coupling": 11.1, "hole_polaron_binding_meV": null, "hole_polaron_mass_m_e": null, "mean_longitudinal_polar_phonon_meV": 59}, "ground_state": {"method": "r²SCAN", "program": "dft", "energy_above_hull_meV_per_atom": 3, "magnetic_order": "none"}, "notes_on_the_results": {"notes": ["ε∞ is 2.96 and ε₀ is 11.5, and 1/ε∞ − 1/ε₀, as a mean over directions, is 0.250. The longitudinal polar modes that screen most lie between 31 and 127 meV. One mean stands for them only roughly.", "Electrons, at Γ: the conductivity mass is 0.53, and α uses ⟨√m⟩² = 0.53. Summed over the polar modes, α is 2.89, and with a mean phonon of 59 meV the length √(ħ/2mω) is 11.0 Å. The polaron is bound by 176 meV, and its mass is 0.97.", "Holes, at a point near k = (0, 0, 0.16): the conductivity mass is 7.2, and α uses ⟨√m⟩² = 8.0. Summed over the polar modes, α is 11.08, and with a mean phonon of 59 meV the length √(ħ/2mω) is 2.9 Å. The polaron is bound by 936 meV, and its mass is 1800. The polaron's binding and mass count as no value, since so strongly coupled a carrier may well trap itself and hop, which a large polaron's model doesn't describe."]}, "run_times": {"this_property": ["r²SCAN DFPT Γ-point phonons, permittivity and Born charges with their ground state (30 atoms, 24 k-points, further k-points of its own for the field's response): 68 s on 16 vCPUs (AMD EPYC).", "r²SCAN single point with band energies, 2 runs (30 atoms, 24 k-points): 19 s (bands at 49 k-points) and 34 s (bands at 99 k-points) on 16 vCPUs (AMD EPYC).", "r²SCAN single point with band energies (30 atoms, 24 k-points, bands at 1 k-point): 15 s on 4 vCPUs (AMD EPYC).", "Together these used 33 vCPU-minutes."]}}